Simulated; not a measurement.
{"formula": "BaLaNiO4", "space_group": "I4mm", "property": "band gap", "method": {"name": "HSE06, without phonons or spin–orbit coupling", "program": "dft", "known_error": "In our tests HSE06 and r²SCAN disagreed on which magnets are half-metals, as on Co₂MnSi and Co₂FeSi, and we have no test of one spin's gap against measurement."}, "notes": ["HSE06 exaggerates a metal's splitting of the spins, and can make a half-metal of one that really has no such gap, or no moments.", "The calculation keeps the crystal's symmetry, so it could miss a gap that needs orbitals or charges to order, or atoms to pair.", "The remaining notes are on the crystal's structure and ground state.", "r²SCAN+U can choose the wrong magnetic order, or give one to a crystal that really has none."], "caution": "The crystal's structure or ground state is in some doubt; see the notes after the results.", "structure": {"cell": {"a": 3.912, "c": 12.716}, "sites": [["Ba", "2a", 0, 0, 0], ["La", "2a", 0, 0, 0.2798], ["Ni", "2a", 0, 0, 0.642], ["O", "2a", 0, 0, 0.4714], ["O", "2a", 0, 0, 0.7986], ["O", "4b", 0, 0.5, 0.154]], "relaxed_in": "r²SCAN+U (U = 2.4 eV on Ni)", "starting_structure": "a calculated one from the Alexandria database"}, "values": {"band_gap_eV": 0.0, "gap_of_one_spin_eV": 3.45, "sizes_of_the_largest_moments_within_atomic_spheres_μB": {"Ni": 1.25}}, "ground_state": {"method": "r²SCAN+U", "program": "dft", "energy_above_hull_meV_per_atom": 25, "band_gap_eV": 0.0, "magnetic_order": "ferromagnetic", "kind_of_order_is_decided_in_this_method": false}, "notes_on_the_results": {"notes": ["It is a half-metal in HSE06: the minority spin has a gap of 3.45 eV, with the Fermi level about 1.4 eV above the gap's lower edge.", "In r²SCAN+U it is a half-metal too.", "The remaining notes are on the crystal's structure and ground state.", "Another structure of this formula, one from our own calculations in space group Cm, lies 20 meV per atom below the crystal.", "The magnetic order is undecided, since the lowest states are too close to rank with confidence.", "The Ni ions lie on a symmetry axis and, by a rough count from the net moment, may have their d level partly filled, and no run started from a Jahn–Teller distortion that alternates from ion to ion. So r²SCAN+U could have missed a gap that needs such a distortion, or an order of the orbitals or charges.", "The crystal comes out as a metal with its U, which suits insulators: a U favours moments, and an order of charges or orbitals that would open a gap can be missed."]}, "run_times": {"this_property": ["HSE06 single point with band energies, 2 runs (7 atoms, 147 k-points, bands at 5 k-points, spin-polarised): 2.1 to 2.3 min each on 16 vCPUs (AMD EPYC).", "PBEsol+U single point, 2 runs (7 atoms, 32 k-points, spin-polarised): 5 to 6 s each on 4 vCPUs (AMD EPYC).", "PBEsol+U search for the lowest filling of the orbitals (7 atoms, 32 k-points, spin-polarised, light settings): 11 s on 4 vCPUs (AMD EPYC).", "Together these used 72 vCPU-minutes."]}}